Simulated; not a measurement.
{"formula": "AgBi2Se4", "space_group": "C2/m", "property": "orbital make-up of the electronic states", "method": {"name": "r²SCAN+rVV10, with Löwdin's projections of the states", "program": "our DFT code", "known_error": "In our tests on 61 crystals, our DFT code and VASP agreed within 0.05 eV on a centre and 1 point on a share nine times in ten, but another choice of orbitals often changes a share by 10 to 60% of itself, and typically moves a centre by 0.1 eV, or by 0.3 for an early metal's d and 0.7 for a metal's p."}, "notes": ["Our DFT code projects the states on free atoms' orbitals, made orthogonal by Löwdin's method, and our own script averages over energy, so counts and shares are approximate.", "A shell's centre is the mean energy of the middle 80% of its filled states, over all its element's atoms, and its marks are the means around their 10% and 90% points. Its count includes its share of the bonds, so a formally empty shell has one too.", "Energies are from the Fermi level, and states are counted down to −12 eV, or −17 for Bi 6s, Bi 6p and Se 4p. A shell may have gaps between its marks, so its centre is a mean and needn't be a level. Weight in a distant band can pull a mark far out, and the centre too.", "Densities of states are of both spins, and are converged to about 5%, except beside narrow peaks and in dips. Those at the Fermi level are averaged over about 0.1 eV, so beside a steep edge they take in its tail.", "The rest of the states lies in shells that aren't named, such as most elements' outer s, or in no orbital, as between the atoms. Most metals' empty p shells aren't projected on, so their neighbours' counts and shares take in part of that weight.", "These states are calculated without spin–orbit coupling, which would split Bi 6p and Se 4p."], "values": {"filled_shells": {"Ag 4d": {"electrons_per_atom": 9.7, "centre_eV": -3.94, "lower_mark_eV": -4.9, "upper_mark_eV": -2.3}, "Bi 6s": {"electrons_per_atom": 1.9, "centre_eV": -10.4, "lower_mark_eV": -13.8, "upper_mark_eV": -4.0}, "Bi 6p": {"electrons_per_atom": 2.4, "centre_eV": null, "lower_mark_eV": null, "upper_mark_eV": -1.6}, "Se 4p": {"electrons_per_atom": 4.5, "centre_eV": -2.41, "lower_mark_eV": -5.1, "upper_mark_eV": -0.6}}, "states_at_the_fermi_level_per_eV_per_atom": 0.67, "mean_states_per_eV_per_atom_in_ranges_from_the_fermi_level": {"−1.5 to 0 eV": 0.69, "−0.3 to 0 eV": 0.62, "0 to 0.3 eV": 0.42, "0 to 1.5 eV": 0.096}, "shares_at_the_fermi_level_percent": {"Se 4p": 75, "Ag 4d": 12, "Bi 6s": 6, "Bi 6p": 4, "the rest": 3}, "states_at_the_fermi_level_per_eV_per_atom_of_its_element": {"Ag 4d": 0.57, "Bi 6s": 0.13, "Bi 6p": 0.1, "Se 4p": 0.88}}, "structure": {"cell": {"a": 14.547, "b": 4.01, "c": 7.127, "beta": 113.4}, "sites": [["Ag", "2a", 0, 0, 0], ["Bi", "4i", 0.2655, 0, 0.2731], ["Se", "4i", 0.1175, 0, 0.4623], ["Se", "4i", 0.3843, 0, 0.0252]], "relaxed_in": "r²SCAN+rVV10", "starting_structure": "a calculated one from the Alexandria database"}, "ground_state": {"method": "r²SCAN+rVV10", "program": "our DFT code", "energy_above_hull_meV_per_atom": 71, "magnetic_order": "none"}, "notes_on_the_results": {"notes": ["Part of Bi 6p lies far down, among the s bands, which pull its lower mark down to −11.0 eV, and can pull its centre too, which comes out at −3.99 eV, so neither is given as a value.", "Within 1.5 eV of the Fermi level the density of states, per eV and atom and averaged over about 0.1 eV, is highest (1.04) at −0.85 eV. Unaveraged, it is under 0.002, as in a gap or a very light band, from about +0.43 to +1.38 eV."]}, "run_times": {"this_property": ["Our DFT code, r²SCAN+rVV10 single point with density of states (7 atoms, 486 k-points, 2,890-point k-mesh for the density of states): 44 s on 16 vCPUs (AMD EPYC)."]}}